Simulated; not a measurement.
{"series": "Core levels after a step on hydroxylated monoclinic HfO₂(-111), with 2.3 terminal OH and 2.3 bridging OH per nm²: a surface O displaces CO from a precursor of Ru", "what_changes": "the rest of the precursor", "about": "These values are gathered from the members' own records, and the series may have further members that aren't given here. A pair of members is compared in the methods that have both. The methods disagree on it if two put it in opposite orders, each by more than any stated margin, and it's otherwise too close to tell if one is within that margin. Signs are counted likewise. A percentage is null where the mean size is within the margin. Agreement between methods doesn't show that they're right.", "quantities": [{"quantity": "Ru 3d5/2 binding energy from the clean face's vacuum level, in eV", "methods_and_checks": ["Plane-wave PAW DFT in VASP 6.6.1, as the difference of total energies with and without a core hole, corrected on a surface for the hole's periodic images. Each functional takes the same structure, which r²SCAN+rVV10 in our DFT code relaxed, mostly from a learned potential's proposal. Each element's binding energies are tied to one measured line, so the functionals' agreement on their size shows little, and it's their changes between members that test them. The runs have a frozen core, and on our test molecules r²SCAN's 2p shifts of Al, Si, P and S were on average 6 to 7% larger than all-electron PySCF's, by up to 0.6 eV, and some metals' were off by as large a share or more. A small shift whose initial- and final-state parts nearly cancel can be off by a larger one. A member with unlike atoms of an element gives the sort that its note names. Unless the quantity names an element, that atom can be of another element from one member to the next, as the one that binds comes first. Outside metals each face has its own zero, its vacuum level, so a change of binding energy between faces includes that of their potentials, and spectra wouldn't show it as it stands. Members can differ in their site and coverage, and their own records have the known errors."], "members": [{"member": "Ru(chd)(CO)₃", "note": "3d5/2 of Ru in C8H8O2Ru, bonded to 6 C, and to O of the surface; its sort is unchecked against measurements", "r²SCAN": 286.29, "HSE06": 286.21, "PBEsol": 286.07}, {"member": "Ru(dmbd)(CO)₃", "note": "3d5/2 of Ru in C8H10O2Ru, bonded to 6 C, and to O of the surface; its sort is unchecked against measurements", "r²SCAN": 286.32, "HSE06": 286.23, "PBEsol": 286.09}], "agreement": {"margin": 0.1, "all methods": {"on_each_member's_sign": {"agree": 2, "disagree": 0}, "on_each_pair's_order": {"agree": 0, "disagree": 0, "too_close_to_tell": 1}}, "HSE06 against r²SCAN": {"on_each_member's_sign": {"agree": 2, "disagree": 0}, "on_each_pair's_order": {"agree": 0, "disagree": 0, "too_close_to_tell": 1}, "mean_difference": -0.085, "mean_absolute_difference_as_percent_of_the_mean_size": 0.0, "mean_absolute_difference_in_changes_between_members_as_percent_of_their_mean_size": null}, "PBEsol against r²SCAN": {"on_each_member's_sign": {"agree": 2, "disagree": 0}, "on_each_pair's_order": {"agree": 0, "disagree": 0, "too_close_to_tell": 1}, "mean_difference": -0.225, "mean_absolute_difference_as_percent_of_the_mean_size": 0.1, "mean_absolute_difference_in_changes_between_members_as_percent_of_their_mean_size": null}}}, {"quantity": "O 1s binding energy from the clean face's vacuum level, in eV", "methods_and_checks": ["Plane-wave PAW DFT in VASP 6.6.1, as the difference of total energies with and without a core hole, corrected on a surface for the hole's periodic images. Each functional takes the same structure, which r²SCAN+rVV10 in our DFT code relaxed, mostly from a learned potential's proposal. Each element's binding energies are tied to one measured line, so the functionals' agreement on their size shows little, and it's their changes between members that test them. The runs have a frozen core, and on our test molecules r²SCAN's 2p shifts of Al, Si, P and S were on average 6 to 7% larger than all-electron PySCF's, by up to 0.6 eV, and some metals' were off by as large a share or more. A small shift whose initial- and final-state parts nearly cancel can be off by a larger one. A member with unlike atoms of an element gives the sort that its note names. Unless the quantity names an element, that atom can be of another element from one member to the next, as the one that binds comes first. Outside metals each face has its own zero, its vacuum level, so a change of binding energy between faces includes that of their potentials, and spectra wouldn't show it as it stands. Members can differ in their site and coverage, and their own records have the known errors."], "members": [{"member": "Ru(chd)(CO)₃", "note": "1s of O in C8H8O2Ru, bonded to C, and to Hf of the surface; its sort is unchecked against measurements", "r²SCAN": 538.01, "HSE06": 538.05, "PBEsol": 538.0}, {"member": "Ru(dmbd)(CO)₃", "note": "1s of O in C8H10O2Ru, bonded to C, and to Hf of the surface; its sort is unchecked against measurements", "r²SCAN": 537.97, "HSE06": 538.01, "PBEsol": 537.95}], "agreement": {"margin": 0.1, "all methods": {"on_each_member's_sign": {"agree": 2, "disagree": 0}, "on_each_pair's_order": {"agree": 0, "disagree": 0, "too_close_to_tell": 1}}, "HSE06 against r²SCAN": {"on_each_member's_sign": {"agree": 2, "disagree": 0}, "on_each_pair's_order": {"agree": 0, "disagree": 0, "too_close_to_tell": 1}, "mean_difference": 0.04, "mean_absolute_difference_as_percent_of_the_mean_size": 0.0, "mean_absolute_difference_in_changes_between_members_as_percent_of_their_mean_size": null}, "PBEsol against r²SCAN": {"on_each_member's_sign": {"agree": 2, "disagree": 0}, "on_each_pair's_order": {"agree": 0, "disagree": 0, "too_close_to_tell": 1}, "mean_difference": -0.015, "mean_absolute_difference_as_percent_of_the_mean_size": 0.0, "mean_absolute_difference_in_changes_between_members_as_percent_of_their_mean_size": null}}}, {"quantity": "C 1s binding energy from the clean face's vacuum level, in eV", "methods_and_checks": ["Plane-wave PAW DFT in VASP 6.6.1, as the difference of total energies with and without a core hole, corrected on a surface for the hole's periodic images. Each functional takes the same structure, which r²SCAN+rVV10 in our DFT code relaxed, mostly from a learned potential's proposal. Each element's binding energies are tied to one measured line, so the functionals' agreement on their size shows little, and it's their changes between members that test them. The runs have a frozen core, and on our test molecules r²SCAN's 2p shifts of Al, Si, P and S were on average 6 to 7% larger than all-electron PySCF's, by up to 0.6 eV, and some metals' were off by as large a share or more. A small shift whose initial- and final-state parts nearly cancel can be off by a larger one. A member with unlike atoms of an element gives the sort that its note names. Unless the quantity names an element, that atom can be of another element from one member to the next, as the one that binds comes first. Outside metals each face has its own zero, its vacuum level, so a change of binding energy between faces includes that of their potentials, and spectra wouldn't show it as it stands. Members can differ in their site and coverage, and their own records have the known errors."], "members": [{"member": "Ru(chd)(CO)₃", "note": "1s of C in C8H8O2Ru, bonded to O and Ru; its sort is unchecked against measurements", "r²SCAN": 291.91, "HSE06": 292.41, "PBEsol": 291.84}, {"member": "Ru(dmbd)(CO)₃", "note": "1s of C in C8H10O2Ru, bonded to O and Ru; its sort is unchecked against measurements", "r²SCAN": 291.88, "HSE06": 292.38, "PBEsol": 291.81}], "agreement": {"margin": 0.1, "all methods": {"on_each_member's_sign": {"agree": 2, "disagree": 0}, "on_each_pair's_order": {"agree": 0, "disagree": 0, "too_close_to_tell": 1}}, "HSE06 against r²SCAN": {"on_each_member's_sign": {"agree": 2, "disagree": 0}, "on_each_pair's_order": {"agree": 0, "disagree": 0, "too_close_to_tell": 1}, "mean_difference": 0.5, "mean_absolute_difference_as_percent_of_the_mean_size": 0.2, "mean_absolute_difference_in_changes_between_members_as_percent_of_their_mean_size": null}, "PBEsol against r²SCAN": {"on_each_member's_sign": {"agree": 2, "disagree": 0}, "on_each_pair's_order": {"agree": 0, "disagree": 0, "too_close_to_tell": 1}, "mean_difference": -0.07, "mean_absolute_difference_as_percent_of_the_mean_size": 0.0, "mean_absolute_difference_in_changes_between_members_as_percent_of_their_mean_size": null}}}, {"quantity": "shift from the substrate's own line, of a surface atom that the species has changed, in eV", "methods_and_checks": ["Plane-wave PAW DFT in VASP 6.6.1, as the difference of total energies with and without a core hole, corrected on a surface for the hole's periodic images. Each functional takes the same structure, which r²SCAN+rVV10 in our DFT code relaxed, mostly from a learned potential's proposal. Each element's binding energies are tied to one measured line, so the functionals' agreement on their size shows little, and it's their changes between members that test them. The runs have a frozen core, and on our test molecules r²SCAN's 2p shifts of Al, Si, P and S were on average 6 to 7% larger than all-electron PySCF's, by up to 0.6 eV, and some metals' were off by as large a share or more. A small shift whose initial- and final-state parts nearly cancel can be off by a larger one. A member with unlike atoms of an element gives the sort that its note names. Unless the quantity names an element, that atom can be of another element from one member to the next, as the one that binds comes first. Outside metals each face has its own zero, its vacuum level, so a change of binding energy between faces includes that of their potentials, and spectra wouldn't show it as it stands. Members can differ in their site and coverage, and their own records have the known errors."], "members": [{"member": "Ru(chd)(CO)₃", "note": "1s of surface O bonded to H and Hf, and to Ru of the species; its sort is unchecked against measurements", "r²SCAN": 1.13, "HSE06": 1.1, "PBEsol": 1.04}, {"member": "Ru(dmbd)(CO)₃", "note": "1s of surface O bonded to H and Hf, and to Ru of the species; its sort is unchecked against measurements", "r²SCAN": 1.13, "HSE06": 1.1, "PBEsol": 1.04}], "agreement": {"margin": 0.1, "all methods": {"on_each_member's_sign": {"agree": 2, "disagree": 0}, "on_each_pair's_order": {"agree": 0, "disagree": 0, "too_close_to_tell": 1}}, "HSE06 against r²SCAN": {"on_each_member's_sign": {"agree": 2, "disagree": 0}, "on_each_pair's_order": {"agree": 0, "disagree": 0, "too_close_to_tell": 1}, "mean_difference": -0.03, "mean_absolute_difference_as_percent_of_the_mean_size": 2.7, "mean_absolute_difference_in_changes_between_members_as_percent_of_their_mean_size": null}, "PBEsol against r²SCAN": {"on_each_member's_sign": {"agree": 2, "disagree": 0}, "on_each_pair's_order": {"agree": 0, "disagree": 0, "too_close_to_tell": 1}, "mean_difference": -0.09, "mean_absolute_difference_as_percent_of_the_mean_size": 8.0, "mean_absolute_difference_in_changes_between_members_as_percent_of_their_mean_size": null}}}]}